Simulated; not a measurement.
{"formula": "Tl2BiInBr6", "space_group": "R3", "property": "band gap", "method": {"name": "HSE06, without phonons or spin–orbit coupling, but for the values that name the coupling", "program": "dft", "known_error": "In our tests on ten halides of Tl or Pb, HSE06 without spin–orbit coupling missed the measured gap by 0.3 eV on average, either way."}, "notes": ["HSE06's band edges were sought on its k-mesh, at points where the ground state's bands lie at or near their edges, and where its own levels pointed to a narrower gap. So a place that symmetry doesn't fix is usually taken from those bands, and is only rough.", "The change that spin–orbit coupling makes to the gap is from HSE06 made self-consistent with it.", "In our tests on five halides of Tl or Pb, HSE06's gap with the coupling was 0.4 to 1.0 eV narrower than the measured one.", "Coordinates of k are in the reciprocal axes of the conventional cell."], "caution": "The crystal's structure or ground state is in some doubt; see the notes after the results.", "structure": {"cell": {"a": 8.368, "c": 17.529}, "sites": [["Tl", "3a", 0, 0, 0], ["Tl", "3a", 0, 0, 0.4725], ["Bi", "3a", 0, 0, 0.7185], ["In", "3a", 0, 0, 0.2388], ["Br", "9b", 0, 0.399, 0.4653], ["Br", "9b", 0.0768, 0.6802, 0.2847]], "relaxed_in": "r²SCAN+rVV10", "starting_structure": "a calculated one from the Alexandria database"}, "values": {"band_gap_eV": 2.53, "gap_type": "indirect", "valence_top_at": "Γ", "conduction_bottom_at": "near k = (0.35, −0.19, 1.39)", "least_direct_gap_eV": 2.67, "least_direct_gap_at": "near k = (0.1, −0.05, 0.06)", "band_gap_with_spin_orbit_eV": 1.53, "gap_type_with_spin_orbit": "indirect, but nearly direct", "least_direct_gap_with_spin_orbit_eV": 1.56}, "ground_state": {"method": "r²SCAN+rVV10", "program": "dft", "energy_above_hull_meV_per_atom": 83, "band_gap_eV": 2.14, "band_gap_with_spin_orbit_eV": 1.23, "magnetic_order": "none"}, "notes_on_the_results": {"notes": ["The remaining notes are on the crystal's structure and ground state.", "The crystal's relaxation moved far from the starting structure."]}, "run_times": {"this_property": ["HSE06 single point with band energies, 2 runs (10 atoms): 34 s (3×3×3 k-mesh, bands at 7 k-points) and 40 s (16 k-points, bands at 4 k-points) on 16 vCPUs (Intel Xeon).", "HSE06+SOC single point with band energies (10 atoms, 16 k-points, bands at 4 k-points): 5.1 min on 16 vCPUs (Intel Xeon).", "Together these used 1.7 vCPU-hours."]}}